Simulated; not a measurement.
{"subject": "A step of wet etching: the Si–Si bond of Si(SiH₃)₂(OH)–SiH₃, attacked in water by OH⁻, with 1 further water molecule", "context": "The cluster is a free molecule that stands for one site of silicon, with no lattice to hold it. The etchant is met in TMAH, KOH and ammonia baths. Clusters and etchants are crossed systematically, so this needn't be a workable etch, and one step's rate isn't a film's etch rate.", "cluster_smiles": "O[Si:1]([SiH3])([SiH3])[SiH3:2]", "etchant_smiles": "[OH-:3]", "numbered_atoms": "1 is the centre, 2 leaves it, and 3 or an atom like it attacks. Protons on N, O, S and halogens are free to move, so the names are of the starting forms.", "total_charge": -1, "method": {"search": "A learned potential (OrbMol-v2), with a correction for the solvent that we fitted to DFT, searched at random for the complexes, intermediates and saddles, with protons passing directly or by way of the other molecules. It kept only paths on which the named etchant breaks the named bond, though a water may bind the centre too, and which leave the cluster's other bonds whole. So an attack by another of the molecules, on another bond or on a capping group may be faster. Most of that search ran on a quicker network that we taught to copy the potential, which then refined the lowest. All structures are closed shells, so no path by way of radicals, or of the solid's own electrons and holes, was searched.", "structures_and_vibrations": "B3LYP-D4 in PySCF, in a C-PCM continuum of water with SMD's radii (but at least 2 Å for metals), then converged the lowest candidates, followed each saddle downhill to both its ends by relaxations in short steps, and gave the vibrations, by differences of its forces. Its basis is def2-SVP on H to F, and def2-TZVP on heavier atoms without the main groups' f functions, with diffuse functions on N, chalcogens and halogens. Every structure, vibration and energy here is from DFT or beyond. ", "energies": "Final energies are single points by PySCF, in the def2-TZVPD basis with density fitting, in SMD's continuum of water at 25 °C, with SMD18's radii for Br and I and at least 2 Å for each metal. Elements past Kr have def2's scalar-relativistic core potentials, and there is no other relativity, no spin–orbit coupling and no counterpoise correction. The second continuum is C-PCM, with 1.2 times the van der Waals radii (1.32 Å for H, and at least 2.4 Å for metals) and no surface tensions. The values in a vacuum are on the same structures. There most ions with two or more negative charges don't bind their last electrons, which only the basis holds in. CCSD(T) is a composite estimate of its basis limit in a vacuum, with ωB97M-V's solvation energy added: Hartree–Fock in quadruple zeta, MP2's correlation extrapolated from triple and quadruple zeta (both by PySCF), and Psi4's DLPNO-CCSD(T) less its local MP2 in triple zeta, with its normal cut-offs, but for a tight one on pairs and looser ones on triples. The bases are jun-cc-pV(n+d)Z for H, B to F and Al to Cl, cc-pwCVnZ for the d block, and aug-cc-pwCVnZ less its highest diffuse shell for the heavier p block, with core potentials from Cu on. The d block's outer cores and the heavier p block's d shells are correlated, and other cores are frozen. On 14 small reactions of ours, the local approximation was 0.014 eV (0.6% of their mean size) from canonical CCSD(T) on average, and at most 0.04 eV (3%), and bound every complex a little too weakly.", "charges_and_bond_orders": "Charges, Wiberg's bond orders (both in intrinsic atomic orbitals) and frontier levels are ωB97M-V's in SMD. Atoms are numbered by their lines in that point's own structure, and angles are in degrees.", "free_energies": "A free energy adds to each method's energy the zero-point and thermal terms of a rigid rotor and harmonic oscillator, with Grimme's free-rotor entropy for soft modes, at 1 mol/L. Each state is the lowest arrangement that was found for it, with no symmetry number or entropy of conformers, so values are for one bond. Changes of conformer and of hydrogen bonds, the moves of protons away from an intermediate's centre or within the reactants' and products' complexes, and a metal's uptake of water are all taken to be fast.", "barriers_and_rates": "The barrier is the largest rise in free energy along the path, from the separate reactants, their complex, or any intermediate that is reached before that rise's top. B3LYP-D4, with estimated thermal terms, judges which minima off the path are so reached. But where such a minimum seemed deep enough to raise the barrier, and its way in lay within about 30 kJ/mol of that top, ωB97M-V at 25 °C settles it for all methods. Every method's barrier is along the path that is lowest by ωB97M-V, which needn't be its own lowest. Rates are Eyring's, with no tunnelling or recrossing. The continuum is that of pure water at 25 °C at every temperature, which is a rough stand-in for a hot or concentrated bath, and its own entropy is counted in the energy. Bringing molecules together costs a gas's entropy here, so a barrier from the separate reactants probably grows too fast with temperature, by roughly 15 kJ/mol in 100 K, and these rates give no reliable activation energy."}, "known_errors": "These calculations missed their check against measurements, in every method. On 31 measured rates of molecules in water, ωB97M-V's barriers are 13 kJ/mol (17%) off on average, which is over a hundredfold in rate. It orders 49 of 53 clearly different pairs of molecules' rates rightly, but its differences are about as far off as the measured ones are large. Against 19 etch rates of Si, Ge and their compounds, each taken as one site's barrier, it's 27 kJ/mol (30%) off, and orders only 16 of 21 clear pairs rightly, so it doesn't predict selectivities. Its 22 activation energies are 30 kJ/mol (51%) too low on average. No molecule tested an oxidation, fluoride's attack on Si, or any bond of Si or Ge but Si–O, and nothing tested HfO₂, ZrO₂, a low-k film or any III–V compound but AlN. For Si–Si and Si–H bonds, ωB97M-V's barriers are 4 kJ/mol (5%) off on average against five etch rates of silicon, in baths with no oxidant. The continuum alone hydrates a small ion too weakly, so with few waters the separate reactants lie too high, by tens of kJ/mol where there are none, and the levels above them are too low. The barrier can still be much higher, with so little water to carry a proton or hydrate the group that leaves. Water's own path also runs in such a bath, so a barrier above water's doesn't mean that this etchant slows the step. In our own tests, three new searches in place of the one, with an earlier and less thorough way of following them up, moved 102 barriers by 4 kJ/mol (6%) on average, 13 of them by over 10, and by at most 26. Converging and vibrating the structures again in a triple-zeta basis on every atom moved 21 smaller cases' barriers by 1.2 kJ/mol (1.4%) on average, and by at most 4. The forces leave out the grid's response. Adding it, on a finer grid, moved 34 structures' free energies by 0.3 kJ/mol on average (0.4% of a typical barrier), and by at most 3.", "separate_reactants": {"about": "The zero of every level is the cluster alone at 1 mol/L, and the etchant together with its waters at 1 mol/L, each in the continuum.", "cluster": {"centre": "Si2", "centre's_charge": 0.52, "centre's_neighbours": [{"atoms": "Si2–Si5", "group": "SiH₃, which leaves", "length_ang": 2.355, "bond_order": 0.95, "charge": 0.36}, {"atoms": "Si2–O1", "group": "OH", "length_ang": 1.682, "bond_order": 0.74, "charge": -0.9, "hydrogen_bonds_accepted": 0, "angle_from_the_leaving_atom": 111}, {"atoms": "Si2–Si3", "group": "SiH₃", "length_ang": 2.348, "bond_order": 0.97, "charge": 0.39, "angle_from_the_leaving_atom": 110}, {"atoms": "Si2–Si4", "group": "SiH₃", "length_ang": 2.355, "bond_order": 0.95, "charge": 0.36, "angle_from_the_leaving_atom": 109}], "highest_filled_eV": -9.275, "lowest_empty_eV": 0.667}, "etchant_with_its_waters": {"molecules": "OH⁻ + H₂O", "highest_filled_eV": -9.357}}, "mechanism": "associative: the centre takes a new group, and the bond breaks afterwards", "lowest_path_found": [{"point": "the reactants' complex", "molecules": "Si₄H₉O⁻ + 2 H₂O", "free_energy_at_25_C_kJ_per_mol": {"ωB97M-V": -36.5, "PBE0-D3(BJ)": -39.8, "r²SCAN-D4": -44.4, "LC-ωPBE-D3(BJ)": -33.3, "CCSD(T)": -40.3, "ωB97M-V in C-PCM": -50.9}, "energy_without_thermal_terms_by_ωB97M-V_kJ_per_mol": -82.7, "centre": "Si2", "centre's_charge": 0.6, "centre's_neighbours": [{"atoms": "Si2–Si5", "group": "SiH₃, which leaves", "length_ang": 2.362, "bond_order": 0.92, "charge": 0.31}, {"atoms": "Si2–O1", "group": "O", "length_ang": 1.614, "bond_order": 0.92, "charge": -1.07, "hydrogen_bonds_accepted": 2, "angle_from_the_leaving_atom": 114}, {"atoms": "Si2–Si3", "group": "SiH₃", "length_ang": 2.364, "bond_order": 0.92, "charge": 0.3, "angle_from_the_leaving_atom": 105}, {"atoms": "Si2–Si4", "group": "SiH₃", "length_ang": 2.364, "bond_order": 0.92, "charge": 0.3, "angle_from_the_leaving_atom": 105}]}, {"point": "saddle 1", "what": "Between the two ends of its descents, Si2–O6 forms and H8 moves from O6 to O1.", "unstable_mode_per_cm": "103i", "that_mode_mostly_changes": ["Si2–O6", "O6–H8"], "free_energy_at_25_C_kJ_per_mol": {"ωB97M-V": 19.4, "PBE0-D3(BJ)": 24.0, "r²SCAN-D4": 18.0, "LC-ωPBE-D3(BJ)": 26.3, "CCSD(T)": 24.2, "ωB97M-V in C-PCM": 5.0}, "energy_without_thermal_terms_by_ωB97M-V_kJ_per_mol": -34.2, "centre": "Si2", "centre's_charge": 0.58, "centre's_neighbours": [{"atoms": "Si2–Si5", "group": "SiH₃, which leaves", "length_ang": 2.342, "bond_order": 0.95, "charge": 0.36}, {"atoms": "Si2–O1", "group": "OH", "length_ang": 1.684, "bond_order": 0.73, "charge": -0.91, "hydrogen_bonds_accepted": 0, "angle_from_the_leaving_atom": 116}, {"atoms": "Si2–Si3", "group": "SiH₃", "length_ang": 2.344, "bond_order": 0.95, "charge": 0.35, "angle_from_the_leaving_atom": 111}, {"atoms": "Si2–Si4", "group": "SiH₃", "length_ang": 2.367, "bond_order": 0.92, "charge": 0.32, "angle_from_the_leaving_atom": 106}, {"atoms": "Si2–O6", "group": "OH", "length_ang": 2.56, "bond_order": 0.11, "charge": -1.02, "hydrogen_bonds_accepted": 1, "angle_from_the_leaving_atom": 77}], "other_changing_bonds": [{"atoms": "O6–H8", "length_ang": 1.924, "bond_order": 0.04}]}, {"point": "intermediate 1", "what": "an adduct", "molecules": "Si₄H₁₁O₂⁻ + H₂O", "free_energy_at_25_C_kJ_per_mol": {"ωB97M-V": -18.4, "PBE0-D3(BJ)": -13.6, "r²SCAN-D4": -18.5, "LC-ωPBE-D3(BJ)": -6.6, "CCSD(T)": -13.1, "ωB97M-V in C-PCM": -37.2}, "energy_without_thermal_terms_by_ωB97M-V_kJ_per_mol": -73.0, "centre": "Si2", "centre's_charge": 0.8, "centre's_neighbours": [{"atoms": "Si2–Si5", "group": "SiH₃, which leaves", "length_ang": 2.36, "bond_order": 0.9, "charge": 0.27}, {"atoms": "Si2–O1", "group": "OH", "length_ang": 1.82, "bond_order": 0.46, "charge": -0.92, "hydrogen_bonds_accepted": 1, "angle_from_the_leaving_atom": 96}, {"atoms": "Si2–Si3", "group": "SiH₃", "length_ang": 2.509, "bond_order": 0.73, "charge": 0.14, "angle_from_the_leaving_atom": 89}, {"atoms": "Si2–Si4", "group": "SiH₃", "length_ang": 2.36, "bond_order": 0.9, "charge": 0.28, "angle_from_the_leaving_atom": 112}, {"atoms": "Si2–O6", "group": "OH", "length_ang": 1.714, "bond_order": 0.66, "charge": -0.92, "hydrogen_bonds_accepted": 0, "angle_from_the_leaving_atom": 123}]}, {"point": "saddle 2", "what": "Between the two ends of its descents, Si2–Si5 breaks.", "unstable_mode_per_cm": "82i", "that_mode_mostly_changes": ["Si2–Si5"], "free_energy_at_25_C_kJ_per_mol": {"ωB97M-V": -3.1, "PBE0-D3(BJ)": 1.7, "r²SCAN-D4": -1.6, "LC-ωPBE-D3(BJ)": 14.6, "CCSD(T)": 3.6, "ωB97M-V in C-PCM": -23.4}, "energy_without_thermal_terms_by_ωB97M-V_kJ_per_mol": -52.6, "centre": "Si2", "centre's_charge": 0.95, "centre's_neighbours": [{"atoms": "Si2–Si5", "group": "SiH₃, which leaves", "length_ang": 2.745, "bond_order": 0.5, "charge": -0.03}, {"atoms": "Si2–O1", "group": "OH", "length_ang": 1.707, "bond_order": 0.66, "charge": -0.87, "hydrogen_bonds_accepted": 1, "angle_from_the_leaving_atom": 87}, {"atoms": "Si2–Si3", "group": "SiH₃", "length_ang": 2.411, "bond_order": 0.77, "charge": 0.21, "angle_from_the_leaving_atom": 180}, {"atoms": "Si2–Si4", "group": "SiH₃", "length_ang": 2.359, "bond_order": 0.89, "charge": 0.28, "angle_from_the_leaving_atom": 83}, {"atoms": "Si2–O6", "group": "OH", "length_ang": 1.696, "bond_order": 0.69, "charge": -0.91, "hydrogen_bonds_accepted": 0, "angle_from_the_leaving_atom": 89}]}, {"point": "intermediate 2", "what": "an intermediate with the bond broken and a new group on the centre", "molecules": "Si₃H₈O₂ + SiH₃⁻ + H₂O", "free_energy_at_25_C_kJ_per_mol": {"ωB97M-V": -27.1, "PBE0-D3(BJ)": -18.5, "r²SCAN-D4": -23.6, "LC-ωPBE-D3(BJ)": -5.1, "CCSD(T)": -18.9, "ωB97M-V in C-PCM": -47.2}, "energy_without_thermal_terms_by_ωB97M-V_kJ_per_mol": -77.3, "centre": "Si2", "centre's_charge": 1.06, "centre's_neighbours": [{"atoms": "Si2–Si5", "group": "SiH₃, which leaves", "length_ang": 4.029, "bond_order": 0, "charge": -0.26}, {"atoms": "Si2–O1", "group": "OH", "length_ang": 1.656, "bond_order": 0.77, "charge": -0.94, "hydrogen_bonds_accepted": 0, "angle_from_the_leaving_atom": 52}, {"atoms": "Si2–Si3", "group": "SiH₃", "length_ang": 2.362, "bond_order": 0.91, "charge": 0.28, "angle_from_the_leaving_atom": 70}, {"atoms": "Si2–Si4", "group": "SiH₃", "length_ang": 2.347, "bond_order": 0.95, "charge": 0.35, "angle_from_the_leaving_atom": 154}, {"atoms": "Si2–O6", "group": "OH", "length_ang": 1.659, "bond_order": 0.76, "charge": -0.93, "hydrogen_bonds_accepted": 0, "angle_from_the_leaving_atom": 97}]}, {"point": "saddle 3", "what": "Between the two ends of its descents, H8 moves from O1 to Si5.", "unstable_mode_per_cm": "1202i", "that_mode_mostly_changes": ["O1–H8", "Si5–H8"], "free_energy_at_25_C_kJ_per_mol": {"ωB97M-V": -16.4, "PBE0-D3(BJ)": -12.1, "r²SCAN-D4": -25.1, "LC-ωPBE-D3(BJ)": 1.1, "CCSD(T)": -9.3, "ωB97M-V in C-PCM": -31.9}, "energy_without_thermal_terms_by_ωB97M-V_kJ_per_mol": -55.6, "centre": "Si2", "centre's_charge": 1.08, "centre's_neighbours": [{"atoms": "Si2–Si5", "group": "SiH₃, which leaves", "length_ang": 3.947, "bond_order": 0, "charge": 0.03}, {"atoms": "Si2–O1", "group": "OH", "length_ang": 1.623, "bond_order": 0.89, "charge": -1.04, "hydrogen_bonds_accepted": 0, "angle_from_the_leaving_atom": 47}, {"atoms": "Si2–Si3", "group": "SiH₃", "length_ang": 2.353, "bond_order": 0.94, "charge": 0.32, "angle_from_the_leaving_atom": 151}, {"atoms": "Si2–Si4", "group": "SiH₃", "length_ang": 2.371, "bond_order": 0.89, "charge": 0.24, "angle_from_the_leaving_atom": 72}, {"atoms": "Si2–O6", "group": "OH", "length_ang": 1.672, "bond_order": 0.72, "charge": -0.94, "hydrogen_bonds_accepted": 0, "angle_from_the_leaving_atom": 102}], "other_changing_bonds": [{"atoms": "O1–H8", "length_ang": 1.264, "bond_order": 0.37}, {"atoms": "Si5–H8", "length_ang": 1.82, "bond_order": 0.57}]}, {"point": "the products' complex", "molecules": "Si₃H₇O₂⁻ + SiH₄ + H₂O", "free_energy_at_25_C_kJ_per_mol": {"ωB97M-V": -111.4, "PBE0-D3(BJ)": -88.0, "r²SCAN-D4": -104.1, "LC-ωPBE-D3(BJ)": -94.5, "CCSD(T)": -107.0, "ωB97M-V in C-PCM": -121.2}, "energy_without_thermal_terms_by_ωB97M-V_kJ_per_mol": -154.5, "centre": "Si2", "centre's_charge": 1.11, "centre's_neighbours": [{"atoms": "Si2–Si5", "group": "SiH₄, which leaves", "length_ang": 4.167, "bond_order": 0, "charge": 0.57}, {"atoms": "Si2–O1", "group": "O", "length_ang": 1.591, "bond_order": 1.01, "charge": -1.12, "hydrogen_bonds_accepted": 1}, {"atoms": "Si2–Si3", "group": "SiH₃", "length_ang": 2.375, "bond_order": 0.87, "charge": 0.23}, {"atoms": "Si2–Si4", "group": "SiH₃", "length_ang": 2.37, "bond_order": 0.89, "charge": 0.27}, {"atoms": "Si2–O6", "group": "OH", "length_ang": 1.693, "bond_order": 0.68, "charge": -0.93, "hydrogen_bonds_accepted": 0}], "imaginary_modes_counted_as_real_per_cm": ["55i"]}], "barrier": {"at_25_C_kJ_per_mol": {"ωB97M-V": 55.9, "PBE0-D3(BJ)": 63.8, "r²SCAN-D4": 62.4, "LC-ωPBE-D3(BJ)": 59.6, "CCSD(T)": 64.5, "ωB97M-V in C-PCM": 55.9}, "range_over_the_methods_kJ_per_mol": 8.6, "that_range_as_percent_of_ωB97M-V's_barrier": 15, "by_ωB97M-V_it_runs": "from the reactants' complex to saddle 1", "its_parts_by_ωB97M-V_kJ_per_mol": {"energy_in_a_vacuum": 38.1, "the_continuum": 10.5, "zero_point_energy": -0.6, "thermal_enthalpy": -4.3, "minus_T_times_entropy": 12.1}, "the_same_rise_by_the_structures'_B3LYP-D4_kJ_per_mol": 69.4}, "rates": [{"celsius": 25, "barrier_by_ωB97M-V_kJ_per_mol": 55.9, "log10_of_the_rate_per_second_with_1_mol_per_L_of_etchant": {"ωB97M-V": 3.0, "PBE0-D3(BJ)": 1.6, "r²SCAN-D4": 1.9, "LC-ωPBE-D3(BJ)": 2.4, "CCSD(T)": 1.5, "ωB97M-V in C-PCM": 3.0}, "log10_of_the_dilute_rate_constant_from_the_separate_reactants_by_ωB97M-V_L_per_mol_s": 9.4}, {"celsius": 80, "barrier_by_ωB97M-V_kJ_per_mol": 57.4, "log10_of_the_rate_per_second_with_1_mol_per_L_of_etchant": {"ωB97M-V": 4.4, "PBE0-D3(BJ)": 3.2, "r²SCAN-D4": 3.4, "LC-ωPBE-D3(BJ)": 3.8, "CCSD(T)": 3.1, "ωB97M-V in C-PCM": 4.4}}], "net_reaction": {"about": "That bond's reaction with the neutral reagent, between separate molecules in the continuum with no explicit water, each at 1 mol/L but for water, which is pure. Against eight measured equilibria, ωB97M-V's net reactions are 28 kJ/mol (109%) too favourable for the four in which HF replaces a borate's OH, and 6 (47%) off on average for the rest.", "smiles": "O + O[Si]([SiH3])([SiH3])[SiH3] >> O[Si](O)([SiH3])[SiH3] + [SiH4]", "free_energy_at_25_C_kJ_per_mol": {"ωB97M-V": -99.7, "PBE0-D3(BJ)": -76.8, "r²SCAN-D4": -91.1, "LC-ωPBE-D3(BJ)": -84.8, "CCSD(T)": -93.1, "ωB97M-V in C-PCM": -104.0}, "energy_without_thermal_terms_by_ωB97M-V_kJ_per_mol": -84.3}, "starts_in_the_search": 10374, "series": ["Si–SiH₃, with OH or SiH₃ on the centre, in which what changes is the number of SiH₃ groups on the centre", "Si(OH)–SiH₃, with SiH₃ or GeH₃ on the centre, in which what changes is the number of GeH₃ groups on the centre", "M(OH) with three M′H₃ groups, one of which leaves, in which what changes is the elements M and M′", "Si(SiH₃)(OH)R–SiH₃, in which what changes is the group R on the centre", "Si(SiH₃)₂(OH)–SiH₃ with each etchant"], "structures_ang": {"the separate cluster": ["O 1.769 0.957 -0.796", "Si 0.400 0.199 -0.180", "Si 0.738 -2.098 -0.523", "Si 0.139 0.630 2.121", "Si -1.545 0.896 -1.312", "H 1.812 1.925 -0.749", "H 1.955 -2.570 0.191", "H -0.440 -2.839 0.001", "H 0.890 -2.403 -1.970", "H 1.317 0.153 2.893", "H -0.026 2.088 2.373", "H -1.073 -0.075 2.619", "H -1.761 2.358 -1.143", "H -2.724 0.178 -0.758", "H -1.449 0.602 -2.767"], "the reactants' complex": ["O -0.693 0.808 1.032", "Si 0.167 0.344 -0.253", "Si 2.122 -0.863 0.305", "Si -1.023 -1.083 -1.715", "Si 0.909 2.135 -1.603", "O 0.154 0.003 3.391", "O -3.194 -0.001 1.159", "H -0.174 0.299 2.486", "H 1.818 -2.113 1.059", "H 3.061 -0.066 1.145", "H 2.865 -1.262 -0.925", "H -1.510 -2.312 -1.024", "H -0.157 -1.528 -2.845", "H -2.217 -0.420 -2.315", "H 1.793 3.075 -0.855", "H 1.684 1.640 -2.777", "H -0.228 2.942 -2.135", "H 0.003 -0.952 3.407", "H -3.146 -0.948 1.350", "H -2.234 0.300 1.114"], "saddle 1": ["O 1.317 0.348 1.319", "Si 0.231 -0.522 0.370", "Si -1.910 -0.788 1.286", "Si 1.232 -2.666 0.441", "Si 0.122 0.076 -1.891", "O -0.598 1.899 0.452", "O 0.960 3.684 -0.553", "H 0.954 1.252 1.387", "H -2.302 -2.224 1.414", "H -2.964 -0.131 0.465", "H -1.961 -0.208 2.657", "H 1.330 -3.229 1.821", "H 0.419 -3.630 -0.357", "H 2.612 -2.697 -0.128", "H -1.218 0.589 -2.282", "H 1.136 1.122 -2.205", "H 0.415 -1.077 -2.797", "H -1.491 1.977 0.091", "H 1.396 3.260 -1.306", "H 0.321 2.967 -0.184"], "intermediate 1": ["O 1.576 1.119 0.072", "Si -0.052 0.338 -0.160", "Si -2.247 -0.668 -0.844", "Si -1.219 1.822 1.259", "Si 0.509 -1.685 0.918", "O 0.156 0.579 -1.844", "O 3.597 -0.197 -1.181", "H 1.818 1.197 1.006", "H -3.128 -1.198 0.253", "H -2.137 -1.836 -1.788", "H -3.159 0.273 -1.587", "H -1.938 2.862 0.460", "H -0.404 2.580 2.260", "H -2.272 1.102 2.034", "H 0.848 -2.734 -0.093", "H -0.645 -2.226 1.696", "H 1.671 -1.650 1.860", "H 0.988 1.026 -2.064", "H 3.173 -0.989 -1.543", "H 2.864 0.285 -0.714"], "saddle 2": ["O 1.240 -0.562 -0.484", "Si -0.269 0.059 0.015", "Si -0.536 1.330 -2.016", "Si -0.286 1.898 1.492", "Si 0.038 -1.390 2.326", "O -1.694 -0.810 -0.290", "O 1.631 -1.851 -2.913", "H 1.703 -1.089 0.189", "H -0.624 0.582 -3.315", "H 0.578 2.313 -2.218", "H -1.775 2.173 -1.978", "H -1.530 1.860 2.316", "H 0.863 1.841 2.443", "H -0.243 3.255 0.860", "H -0.522 -2.795 2.419", "H -0.502 -0.768 3.592", "H 1.487 -1.624 2.699", "H -1.922 -1.453 0.402", "H 1.473 -1.383 -2.061", "H 0.890 -1.584 -3.476"], "intermediate 2": ["O -0.316 0.134 1.849", "Si 0.954 0.050 0.789", "Si 0.517 1.391 -1.106", "Si 2.858 0.755 1.967", "Si -2.986 0.039 -0.050", "O 1.271 -1.501 0.292", "O -0.579 -2.496 -1.428", "H -1.218 0.131 1.377", "H -0.359 0.716 -2.101", "H -0.114 2.684 -0.727", "H 1.800 1.711 -1.799", "H 3.093 -0.085 3.175", "H 2.701 2.167 2.409", "H 4.072 0.676 1.109", "H -2.850 -1.031 -1.143", "H -4.403 -0.340 0.371", "H -3.358 1.181 -0.989", "H 0.627 -1.898 -0.351", "H -0.327 -2.331 -2.350", "H -1.384 -1.955 -1.295"], "saddle 3": ["O -1.308 1.209 0.128", "Si 0.049 0.967 -0.728", "Si 0.016 2.247 -2.702", "Si 0.297 -1.331 -1.254", "Si -1.777 -1.144 2.062", "O 1.443 1.443 0.064", "O 1.909 -0.131 2.275", "H -1.559 0.261 0.925", "H -1.148 1.866 -3.551", "H -0.101 3.705 -2.415", "H 1.244 2.052 -3.524", "H -0.948 -1.912 -1.832", "H 0.666 -2.166 -0.074", "H 1.375 -1.530 -2.267", "H -2.778 -1.031 3.189", "H -2.122 -2.491 1.474", "H -0.517 -1.489 2.837", "H 1.666 0.909 0.865", "H 2.523 -0.849 2.054", "H 1.069 -0.585 2.472"], "the products' complex": ["O -0.997 0.332 1.267", "Si -0.464 1.313 0.134", "Si 1.909 1.368 0.064", "Si -1.284 0.855 -2.043", "Si -0.462 -2.836 -0.259", "O -0.952 2.924 0.315", "O 0.694 -0.624 3.013", "H -0.692 3.357 1.143", "H 2.487 2.027 1.274", "H 2.418 2.133 -1.113", "H 2.521 0.011 -0.019", "H -1.107 2.018 -2.963", "H -2.737 0.517 -2.046", "H -0.572 -0.292 -2.673", "H 0.677 -1.956 -0.607", "H -0.497 -3.061 1.206", "H -1.735 -2.227 -0.709", "H 0.047 -0.268 2.320", "H 1.033 -1.448 2.636", "H -0.287 -4.145 -0.941"]}, "run_times": ["search by a learned potential (OrbMol-v2) plus a model of solvation, 3 runs (13 to 20 atoms): 21 to 903 s each on 16 vCPUs (AMD EPYC).", "convergence of saddles, with the descents to their ends, by B3LYP-D4 in C-PCM water, in PySCF, 4 runs (20 atoms): 554 to 1,181 s each on 8 vCPUs (AMD EPYC).", "relaxation of the lowest candidates by B3LYP-D4 in C-PCM water, in PySCF, 4 runs (20 atoms): 209 to 459 s each on 8 vCPUs (AMD EPYC).", "vibrations by B3LYP-D4 in C-PCM water, in PySCF, 8 runs (15 to 20 atoms): 125 to 564 s each on 16 vCPUs (AMD EPYC, Intel Xeon).", "def2-TZVPD single points in PySCF, in four functionals in SMD water, and in ωB97M-V also in C-PCM and a vacuum, 14 runs (3 to 20 atoms): 18 to 416 s each on 4 vCPUs (AMD EPYC, Intel Xeon).", "relaxation of the lowest candidates by B3LYP-D4 in C-PCM water, in PySCF, 5 runs (3 to 15 atoms): 15 to 83 s each on 4 vCPUs (AMD EPYC).", "search by a learned potential (OrbMol-v2) plus a model of solvation, 3 runs (3 to 5 atoms): 10 to 234 s each on 4 vCPUs (AMD EPYC).", "vibrations by B3LYP-D4 in C-PCM water, in PySCF, 4 runs (3 to 13 atoms): 7 to 368 s each on 4 vCPUs (AMD EPYC)."]}